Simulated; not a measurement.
{"formula": "La2Zn5Al3", "space_group": "P-4m2", "property": "electric field gradients and quadrupole couplings", "method": {"name": "r²SCAN", "program": "dft", "known_error": "In our tests on 74 crystals, 83 quadrupole couplings of various elements lay typically 10% from the measured ones, and within 25% four times in five, though small ones can be far off."}, "notes": ["The gradients are for atoms at rest. Vzz is the tensor's principal value of largest size. A coupling is the size of eQVzz/h, for the isotope's tabulated quadrupole moment Q (Stone, IAEA, INDC(NDS)-0833, 2021). A site's number counts its element's sites in the structure's order.", "At La, Zn1, Zn2, Zn3 and Zn4, a coarser mesh of k-points may change the gradient by up to a quarter, or by 0.04 × 10²¹ V/m² where it is small."], "values": {"sites": {"La": {"Vzz_1e21_V_per_m2": 5.83, "asymmetry": 0.2, "isotope": "139La", "quadrupole_coupling_size_MHz": 29.1, "highest_NQR_line_MHz": 6.2}, "Zn1": {"Vzz_1e21_V_per_m2": -2.15, "asymmetry": 0.0, "isotope": "67Zn", "quadrupole_coupling_size_MHz": 6.34, "highest_NQR_line_MHz": 1.9}, "Zn2": {"Vzz_1e21_V_per_m2": -2.05, "asymmetry": 0.0, "isotope": "67Zn", "quadrupole_coupling_size_MHz": 6.06, "highest_NQR_line_MHz": 1.82}, "Zn3": {"Vzz_1e21_V_per_m2": -3.89, "asymmetry": 0.0, "isotope": "67Zn", "quadrupole_coupling_size_MHz": 11.5, "highest_NQR_line_MHz": 3.44}, "Zn4": {"Vzz_1e21_V_per_m2": 0.84, "asymmetry": 0.07, "isotope": "67Zn", "quadrupole_coupling_size_MHz": 2.48, "highest_NQR_line_MHz": 0.743}, "Al1": {"Vzz_1e21_V_per_m2": -2.02, "asymmetry": 0.0, "Vzz_axis": "along c", "isotope": "27Al", "quadrupole_coupling_size_MHz": 7.16, "highest_NQR_line_MHz": 2.15}, "Al2": {"Vzz_1e21_V_per_m2": -0.25, "asymmetry": 0.14, "Vzz_axis": "at right angles to c", "isotope": "27Al", "quadrupole_coupling_size_MHz": 0.878, "highest_NQR_line_MHz": 0.262}}}, "structure": {"cell": {"a": 4.34, "c": 10.563}, "sites": [["La", "2g", 0, 0.5, 0.2435], ["Zn", "1a", 0, 0, 0], ["Zn", "1b", 0.5, 0.5, 0], ["Zn", "1c", 0.5, 0.5, 0.5], ["Zn", "2g", 0, 0.5, 0.8776], ["Al", "1d", 0, 0, 0.5], ["Al", "2g", 0, 0.5, 0.6417]], "relaxed_in": "r²SCAN", "starting_structure": "a calculated one from the Alexandria database"}, "ground_state": {"method": "r²SCAN", "program": "dft", "energy_above_hull_meV_per_atom": 48, "magnetic_order": "none"}, "notes_on_the_results": {"notes": ["By Löwdin's projections, Al1's p orbital along the axis of Vzz holds 0.84 electrons, and the two across it 0.79 each on average; Al2's p orbital along the axis of Vzz holds 0.80 electrons, and the two across it 0.95 each on average. These counts move charge from anions to cations, so they compare only between sites with like neighbours, and to about 0.03 electron. In our tests an imbalance of under 0.2 electron followed the gradient poorly.", "The remaining notes are on the crystal's structure and ground state.", "Another structure of this formula, one from Alexandria in space group Ibam, lies 30 meV per atom below the crystal."]}, "run_times": {"this_property": ["r²SCAN single point with electric field gradients, 2 runs (10 atoms): 16 s (968 k-points) and 40 s (1,960 k-points) on 16 vCPUs (Intel Xeon).", "r²SCAN single point (10 atoms, 432 k-points): 17 s on 4 vCPUs (AMD EPYC).", "Together these used 16 vCPU-minutes."]}}